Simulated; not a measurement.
{"series": "elimination from an adsorbed fragment, as the crystal changes (reaction: GeH₃* + H* → GeH₂* + H₂(g); face: (001)-2×1; cover of the other sites: H; site: neighbouring atoms of two dimers in one row)", "what_changes": "the crystal", "about": "These values are gathered from the members' own records, and the series may have further members that aren't given here. A pair of members is compared in the methods that have both. The methods disagree on it if two put it in opposite orders, each by more than any stated margin, and it's otherwise too close to tell if one is within that margin. Signs are counted likewise. A percentage is null where the mean size is within the margin. Agreement between methods doesn't show that they're right.", "quantities": [{"quantity": "the largest rise on the whole way from the reactants to the products, any desorption included, in eV", "methods_and_checks": ["Plane-wave PAW DFT on slabs in the DFT code, with no zero-point terms. A learned potential proposed the structures, r²SCAN+rVV10 converged them, and any other method is a single point on those. This sort of step hasn't been checked against measurements. Where 17 of our saddles' energies from the gas were set against experiments, mostly for small molecules on silicon and metals, r²SCAN+rVV10 was off by 0.38 eV on average (70% of their mean size), and too low in 16. On the same structures the error was 0.30 eV (55%) in rev-vdW-DF2, 0.28 eV (51%) in RPBE. RPBE has no dispersion term, so can put a state that dispersion binds, as it does a large adsorbed molecule, far too high. The methods' agreement is therefore also counted without it. A value “on a cluster” is a hybrid's on the slab, corrected to the named method on a cluster that is cut from it, and so isn't independent of that hybrid's."], "members": [{"member": "Ge, at neighbouring atoms of two dimers in one row (Ge–GeH₃ and Ge–H)", "note": "No saddle was found. Its own record lists a doubt.", "r²SCAN+rVV10": 2.22, "CCSD(T) on a cluster": 2.36, "HSE06-D3(BJ)": 2.21, "rev-vdW-DF2": 1.75, "RPBE": 1.88, "ωB97M-V on a cluster": 2.29}, {"member": "Si, at neighbouring atoms of two dimers in one row (Si–GeH₃ and Si–H)", "r²SCAN+rVV10": 2.83, "CCSD(T) on a cluster": 3.18, "HSE06-D3(BJ)": 2.84, "rev-vdW-DF2": 2.61, "RPBE": 2.71, "ωB97M-V": 3.11}], "agreement": {"margin": 0.03, "all methods but CCSD(T) on a cluster and RPBE and ωB97M-V on a cluster": {"on_each_member's_sign": {"agree": 2, "disagree": 0}, "on_each_pair's_order": {"agree": 1, "disagree": 0}}, "all methods": {"on_each_member's_sign": {"agree": 2, "disagree": 0}, "on_each_pair's_order": {"agree": 1, "disagree": 0}}, "HSE06-D3(BJ) against r²SCAN+rVV10": {"on_each_member's_sign": {"agree": 2, "disagree": 0}, "on_each_pair's_order": {"agree": 1, "disagree": 0}, "mean_difference": 0.0, "mean_absolute_difference_as_percent_of_the_mean_size": 0.4, "mean_absolute_difference_in_changes_between_members_as_percent_of_their_mean_size": 3.3}, "rev-vdW-DF2 against r²SCAN+rVV10": {"on_each_member's_sign": {"agree": 2, "disagree": 0}, "on_each_pair's_order": {"agree": 1, "disagree": 0}, "mean_difference": -0.345, "mean_absolute_difference_as_percent_of_the_mean_size": 13.7, "mean_absolute_difference_in_changes_between_members_as_percent_of_their_mean_size": 41.0}, "CCSD(T) on a cluster against r²SCAN+rVV10": {"on_each_member's_sign": {"agree": 2, "disagree": 0}, "on_each_pair's_order": {"agree": 1, "disagree": 0}, "mean_difference": 0.245, "mean_absolute_difference_as_percent_of_the_mean_size": 9.7, "mean_absolute_difference_in_changes_between_members_as_percent_of_their_mean_size": 34.4}, "RPBE against r²SCAN+rVV10": {"on_each_member's_sign": {"agree": 2, "disagree": 0}, "on_each_pair's_order": {"agree": 1, "disagree": 0}, "mean_difference": -0.23, "mean_absolute_difference_as_percent_of_the_mean_size": 9.1, "mean_absolute_difference_in_changes_between_members_as_percent_of_their_mean_size": 36.1}}}, {"quantity": "the reaction energy, in eV", "methods_and_checks": ["Plane-wave PAW DFT on slabs in the DFT code, with no zero-point terms. A learned potential proposed the structures, r²SCAN+rVV10 converged them, and any other method is a single point on those. This sort of step hasn't been checked against measurements. Where 17 of our saddles' energies from the gas were set against experiments, mostly for small molecules on silicon and metals, r²SCAN+rVV10 was off by 0.38 eV on average (70% of their mean size), and too low in 16. On the same structures the error was 0.30 eV (55%) in rev-vdW-DF2, 0.28 eV (51%) in RPBE. RPBE has no dispersion term, so can put a state that dispersion binds, as it does a large adsorbed molecule, far too high. The methods' agreement is therefore also counted without it. A value “on a cluster” is a hybrid's on the slab, corrected to the named method on a cluster that is cut from it, and so isn't independent of that hybrid's."], "members": [{"member": "Ge, at neighbouring atoms of two dimers in one row (Ge–GeH₃ and Ge–H)", "note": "Its own record lists a doubt.", "r²SCAN+rVV10": 0.91, "CCSD(T) on a cluster": 1.0, "HSE06-D3(BJ)": 0.96, "rev-vdW-DF2": 0.65, "RPBE": 0.61, "ωB97M-V on a cluster": 1.06}, {"member": "Si, at neighbouring atoms of two dimers in one row (Si–GeH₃ and Si–H)", "r²SCAN+rVV10": 1.12, "CCSD(T) on a cluster": 1.24, "HSE06-D3(BJ)": 1.16, "rev-vdW-DF2": 0.97, "RPBE": 0.9, "ωB97M-V": 1.28}], "agreement": {"margin": 0.03, "all methods but CCSD(T) on a cluster and RPBE and ωB97M-V on a cluster": {"on_each_member's_sign": {"agree": 2, "disagree": 0}, "on_each_pair's_order": {"agree": 1, "disagree": 0}}, "all methods": {"on_each_member's_sign": {"agree": 2, "disagree": 0}, "on_each_pair's_order": {"agree": 1, "disagree": 0}}, "HSE06-D3(BJ) against r²SCAN+rVV10": {"on_each_member's_sign": {"agree": 2, "disagree": 0}, "on_each_pair's_order": {"agree": 1, "disagree": 0}, "mean_difference": 0.045, "mean_absolute_difference_as_percent_of_the_mean_size": 4.4, "mean_absolute_difference_in_changes_between_members_as_percent_of_their_mean_size": 4.8}, "rev-vdW-DF2 against r²SCAN+rVV10": {"on_each_member's_sign": {"agree": 2, "disagree": 0}, "on_each_pair's_order": {"agree": 1, "disagree": 0}, "mean_difference": -0.205, "mean_absolute_difference_as_percent_of_the_mean_size": 20.2, "mean_absolute_difference_in_changes_between_members_as_percent_of_their_mean_size": 52.4}, "CCSD(T) on a cluster against r²SCAN+rVV10": {"on_each_member's_sign": {"agree": 2, "disagree": 0}, "on_each_pair's_order": {"agree": 1, "disagree": 0}, "mean_difference": 0.105, "mean_absolute_difference_as_percent_of_the_mean_size": 10.3, "mean_absolute_difference_in_changes_between_members_as_percent_of_their_mean_size": 14.3}, "RPBE against r²SCAN+rVV10": {"on_each_member's_sign": {"agree": 2, "disagree": 0}, "on_each_pair's_order": {"agree": 1, "disagree": 0}, "mean_difference": -0.26, "mean_absolute_difference_as_percent_of_the_mean_size": 25.6, "mean_absolute_difference_in_changes_between_members_as_percent_of_their_mean_size": 38.1}}}]}